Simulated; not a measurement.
{"formula": "Pb", "space_group": "Fm-3m", "property": "plasma frequency and Fermi velocity", "method": {"name": "r²SCAN", "program": "The DFT code and BoltzTraP2 26.3.1", "known_error": "In our tests on 28 metals, its plasma frequencies missed the measured ones by 13% in the median and were mostly too high, most of all in the magnets Fe and FeSn, at 1.7 and 2.6 times the measured."}, "notes": ["BoltzTraP2 interpolated the bands from 1000 irreducible k-points. The sums over the Fermi surface are at 300 K, without spin–orbit coupling. The plasma frequency is Drude's, unscreened. All electrons are taken to have one mean free path λ, which isn't calculated. Correlations that make electrons heavier are left out."], "caution": "The crystal's structure or ground state is in some doubt; see the notes after the results.", "structure": {"cell": {"a": 4.997}, "sites": [["Pb", "4a", 0, 0, 0]], "relaxed_in": "r²SCAN", "starting_structure": "a calculated one from the Materials Project"}, "values": {"plasma_frequency_eV": 9.42, "rms_fermi_velocity_1e5_m_per_s": 14.6, "resistivity_times_mean_free_path_1e-16_ohm_m2": 8.19}, "measured": ["The measured plasma energy is 7.36 eV, from a Drude fit to permittivity (assessed by Ordal et al., Applied Optics, 1985)."], "ground_state": {"method": "r²SCAN", "program": "dft", "energy_above_hull_meV_per_atom": 0, "magnetic_order": "none"}, "notes_on_the_results": {"notes": ["On their own k-mesh, these sums have 0.50 states per eV and atom at the Fermi level.", "The remaining notes are on the crystal's structure and ground state.", "The crystal's relaxation moved far from the starting structure.", "The crystal's relaxation began in space group C2/m with 2 atoms in the primitive cell, and ended within 0.03 Å of the higher symmetry of space group Fm-3m."]}, "run_times": {"this_property": ["r²SCAN single point with band energies, 3 runs (1 atom, 11×11×11 k-mesh): from 6 s (bands at 343 k-points) to 8 s (bands at 320 k-points) on 4 vCPUs (AMD EPYC), summing to 22 s.", "BoltzTraP2, band interpolation and Boltzmann transport, 2 runs (1 atom, 2 bands): 5 s (343 irreducible k-points) and 7 s (1,000 irreducible k-points) on 4 vCPUs (AMD EPYC).", "Together these used 2.3 vCPU-minutes."]}}